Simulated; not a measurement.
{"series": "A free film of rhombohedral (R3) HfO2 with (111) faces, 5 layers of cations thick, at its crystal's own lattice, with n × (H2O taken up) on each face of the cell", "what_changes": "the number n", "about": "These values are gathered from the members' own records, and the series may have further members that aren't given here. A pair of members is compared in the methods that have both. The methods disagree on it if two put it in opposite orders, each by more than any stated margin, and it's otherwise too close to tell if one is within that margin. Signs are counted likewise. A percentage is null where the mean size is within the margin. Agreement between methods doesn't show that they're right.", "quantities": [{"quantity": "the film's energy over the compound's usual crystal, against free H2O at 0 K, in meV per cation", "methods_and_checks": ["Single points, in VASP unless another code is named, on r²SCAN+rVV10 structures that the learned potential PET-MAD searched, at 0 K with static nuclei. One-shot HSE06 is HSE06's energy and levels on r²SCAN+rVV10's orbitals, without self-consistency. r²SCAN+rVV10's adsorption energies of water, with no vibrations, against 10 heats measured on oxides' powders: 39% off on average (our mark is 25%), and 10 are too large in size; the changes between them are 59% off (mark 50%), and 26 of 33 go the right way. This missed our marks. r²SCAN+rVV10's adsorption energies of water and ammonia, with no vibrations, against 6 from thermal desorption off single faces of TiO2 and MgO: 24% off on average (our mark is 25%), and 5 are too large in size; the changes between them are 40% off (mark 50%), and 6 of 6 go the right way. This met our marks. r²SCAN+rVV10's surface energies with water, against 7 measured on powders: 62% off on average (our mark is 25%), and 0 are too large in size; the changes between them are 92% off (mark 50%), and 13 of 17 go the right way. This missed our marks. A search with twice the effort, from another seed, found a lower form, by over 0.02 J/m², in 3 of 34 films with an ending or moved ions that keep their phase. The largest gain was 0.09 J/m², or 8% of their mean surface energy. The records give the forms so found, but a film with no such start may have missed as much."], "members": [{"member": "n = 2", "note": "It has left its phase, as it was cut.", "r²SCAN+rVV10": 237.5, "r²SCAN": 200.3, "PBEsol": 187.5, "LDA": 175.2, "one-shot HSE06": 193.1}, {"member": "n = 4", "note": "It has left its phase, as it was cut. Some of its molecules are on no cation, and its levels depend on how those are turned, so they aren't compared.", "r²SCAN+rVV10": 32.9, "r²SCAN": 24.3, "PBEsol": 9.2, "LDA": -76.4, "one-shot HSE06": 49.9}], "agreement": {"margin": 3.0, "all methods": {"on_each_member's_sign": {"agree": 1, "disagree": 1}, "on_each_pair's_order": {"agree": 1, "disagree": 0}}, "r²SCAN against r²SCAN+rVV10": {"on_each_member's_sign": {"agree": 2, "disagree": 0}, "on_each_pair's_order": {"agree": 1, "disagree": 0}, "mean_difference": -22.9, "mean_absolute_difference_as_percent_of_the_mean_size": 16.9, "mean_absolute_difference_in_changes_between_members_as_percent_of_their_mean_size": 14.0}, "PBEsol against r²SCAN+rVV10": {"on_each_member's_sign": {"agree": 2, "disagree": 0}, "on_each_pair's_order": {"agree": 1, "disagree": 0}, "mean_difference": -36.9, "mean_absolute_difference_as_percent_of_the_mean_size": 27.3, "mean_absolute_difference_in_changes_between_members_as_percent_of_their_mean_size": 12.9}, "LDA against r²SCAN+rVV10": {"on_each_member's_sign": {"agree": 1, "disagree": 1}, "on_each_pair's_order": {"agree": 1, "disagree": 0}, "mean_difference": -85.8, "mean_absolute_difference_as_percent_of_the_mean_size": 63.5, "mean_absolute_difference_in_changes_between_members_as_percent_of_their_mean_size": 23.0}, "one-shot HSE06 against r²SCAN+rVV10": {"on_each_member's_sign": {"agree": 2, "disagree": 0}, "on_each_pair's_order": {"agree": 1, "disagree": 0}, "mean_difference": -13.7, "mean_absolute_difference_as_percent_of_the_mean_size": 22.7, "mean_absolute_difference_in_changes_between_members_as_percent_of_their_mean_size": 30.0}}}]}